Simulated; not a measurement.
{"formula": "YBi15O24", "space_group": "Pm", "property": "electric field gradients and quadrupole couplings", "method": {"name": "r²SCAN", "program": "dft", "known_error": "In our tests on 74 crystals, 83 quadrupole couplings of various elements lay typically 10% from the measured ones, and within 25% four times in five, though small ones can be far off."}, "notes": ["The gradients are for atoms at rest. Vzz is the tensor's principal value of largest size. A coupling is the size of eQVzz/h, for the isotope's tabulated quadrupole moment Q (Stone, IAEA, INDC(NDS)-0833, 2021, and for Bi arXiv:2503.19488). A site's number counts its element's sites in the structure's order. The gradients are calculated with harder PAW data than usual, which can change the gradients at elements other than Bi by about a tenth.", "Spin–orbit coupling is left out, which can move the gradients at and beside Bi. In our tests it moved some heavy elements' by next to nothing, and Bi's in Bi₂Se₃ by over half.", "The remaining notes are on the crystal's structure and ground state.", "The gap in r²SCAN is typically 20 to 30% too narrow, by our tests.", "With spin–orbit coupling a gap in r²SCAN is usually too narrow, so it needn't be nearer the real one than the gap without."], "caution": "Some of these results are doubtful; see the notes after them.", "values": {"sites": {"Y": {"Vzz_1e21_V_per_m2": 12.7, "asymmetry": 0.12}, "Bi1": {"Vzz_1e21_V_per_m2": -47.3, "asymmetry": 0.06, "Vzz_axis": "at 32° to its shortest bond (to O)", "isotope": "209Bi", "quadrupole_coupling_size_MHz": 482, "highest_NQR_line_MHz": 80.4}, "Bi2": {"Vzz_1e21_V_per_m2": -66.2, "asymmetry": 0.14, "Vzz_axis": "at 30° to its shortest bond (to O)", "isotope": "209Bi", "quadrupole_coupling_size_MHz": 676, "highest_NQR_line_MHz": 112}, "Bi3": {"Vzz_1e21_V_per_m2": -50.2, "asymmetry": 0.05, "Vzz_axis": "at 28° to its shortest bond (to O)", "isotope": "209Bi", "quadrupole_coupling_size_MHz": 513, "highest_NQR_line_MHz": 85.4}, "Bi4": {"Vzz_1e21_V_per_m2": -52.7, "asymmetry": 0.1, "Vzz_axis": "at 31° to its shortest bond (to O)", "isotope": "209Bi", "quadrupole_coupling_size_MHz": 538, "highest_NQR_line_MHz": 89.6}, "Bi5": {"Vzz_1e21_V_per_m2": -50.3, "asymmetry": 0.11, "Vzz_axis": "towards a neighbouring O", "isotope": "209Bi", "quadrupole_coupling_size_MHz": 513, "highest_NQR_line_MHz": 85.5}, "Bi6": {"Vzz_1e21_V_per_m2": -47.5, "asymmetry": 0.06, "Vzz_axis": "at 29° to its shortest bond (to O)", "isotope": "209Bi", "quadrupole_coupling_size_MHz": 485, "highest_NQR_line_MHz": 80.8}, "Bi7": {"Vzz_1e21_V_per_m2": -48.8, "asymmetry": 0.03, "Vzz_axis": "at 35° to its shortest bond (to O)", "isotope": "209Bi", "quadrupole_coupling_size_MHz": 498, "highest_NQR_line_MHz": 83.0}, "Bi8": {"Vzz_1e21_V_per_m2": -60.6, "asymmetry": 0.23, "Vzz_axis": "at 41° to its shortest bond (to O)", "isotope": "209Bi", "quadrupole_coupling_size_MHz": 618, "highest_NQR_line_MHz": 103}, "Bi9": {"Vzz_1e21_V_per_m2": -53.9, "asymmetry": 0.09, "Vzz_axis": "at 30° to its shortest bond (to O)", "isotope": "209Bi", "quadrupole_coupling_size_MHz": 550, "highest_NQR_line_MHz": 91.7}, "Bi10": {"Vzz_1e21_V_per_m2": -54.9, "asymmetry": 0.15, "Vzz_axis": "at 31° to its shortest bond (to O)", "isotope": "209Bi", "quadrupole_coupling_size_MHz": 561, "highest_NQR_line_MHz": 93.3}, "Bi11": {"Vzz_1e21_V_per_m2": -55.3, "asymmetry": 0.2, "Vzz_axis": "at 31° to its shortest bond (to O)", "isotope": "209Bi", "quadrupole_coupling_size_MHz": 565, "highest_NQR_line_MHz": 93.8}, "O1": {"Vzz_1e21_V_per_m2": 7.16, "asymmetry": 0.29, "isotope": "17O", "quadrupole_coupling_size_MHz": 4.43, "highest_NQR_line_MHz": 1.31}, "O2": {"Vzz_1e21_V_per_m2": 7.94, "asymmetry": 0.55, "isotope": "17O", "quadrupole_coupling_size_MHz": 4.91, "highest_NQR_line_MHz": 1.4}, "O3": {"Vzz_1e21_V_per_m2": 7.82, "asymmetry": 0.55, "isotope": "17O", "quadrupole_coupling_size_MHz": 4.84, "highest_NQR_line_MHz": 1.38}, "O4": {"Vzz_1e21_V_per_m2": 8.24, "asymmetry": 0.62, "isotope": "17O", "quadrupole_coupling_size_MHz": 5.1, "highest_NQR_line_MHz": 1.44}, "O5": {"Vzz_1e21_V_per_m2": 7.45, "asymmetry": 0.74, "isotope": "17O", "quadrupole_coupling_size_MHz": 4.61, "highest_NQR_line_MHz": 1.27}, "O6": {"Vzz_1e21_V_per_m2": 8.67, "asymmetry": 0.47, "isotope": "17O", "quadrupole_coupling_size_MHz": 5.37, "highest_NQR_line_MHz": 1.55}, "O7": {"Vzz_1e21_V_per_m2": 8.71, "asymmetry": 0.48, "isotope": "17O", "quadrupole_coupling_size_MHz": 5.39, "highest_NQR_line_MHz": 1.55}, "O8": {"Vzz_1e21_V_per_m2": 8.32, "asymmetry": 0.55, "isotope": "17O", "quadrupole_coupling_size_MHz": 5.15, "highest_NQR_line_MHz": 1.47}, "O9": {"Vzz_1e21_V_per_m2": 4.52, "asymmetry": 0.91, "isotope": "17O", "quadrupole_coupling_size_MHz": 2.8, "highest_NQR_line_MHz": 0.75}, "O10": {"Vzz_1e21_V_per_m2": 6.68, "asymmetry": 0.47, "isotope": "17O", "quadrupole_coupling_size_MHz": 4.14, "highest_NQR_line_MHz": 1.19}, "O11": {"Vzz_1e21_V_per_m2": 4.84, "asymmetry": 0.21, "isotope": "17O", "quadrupole_coupling_size_MHz": 3.0, "highest_NQR_line_MHz": 0.892}, "O12": {"Vzz_1e21_V_per_m2": 5.38, "asymmetry": 0.63, "isotope": "17O", "quadrupole_coupling_size_MHz": 3.33, "highest_NQR_line_MHz": 0.936}, "O13": {"Vzz_1e21_V_per_m2": 6.13, "asymmetry": 0.42, "isotope": "17O", "quadrupole_coupling_size_MHz": 3.8, "highest_NQR_line_MHz": 1.1}, "O14": {"Vzz_1e21_V_per_m2": 7.48, "asymmetry": 0.47, "isotope": "17O", "quadrupole_coupling_size_MHz": 4.63, "highest_NQR_line_MHz": 1.34}, "O15": {"Vzz_1e21_V_per_m2": 7.05, "asymmetry": 0.48, "isotope": "17O", "quadrupole_coupling_size_MHz": 4.36, "highest_NQR_line_MHz": 1.26}, "O16": {"Vzz_1e21_V_per_m2": 5.42, "asymmetry": 0.62, "isotope": "17O", "quadrupole_coupling_size_MHz": 3.36, "highest_NQR_line_MHz": 0.946}}}, "structure": {"cell": {"a": 7.856, "b": 7.679, "c": 11.31, "beta": 91.13}, "sites": [["Y", "1a", -0.0014, 0, -0.0043], ["Bi", "1a", 0.0303, 0, 0.5055], ["Bi", "1a", 0.5288, 0, 0.0175], ["Bi", "1a", 0.5477, 0, 0.5073], ["Bi", "1b", 0.0481, 0.5, 0.5064], ["Bi", "1b", 0.0587, 0.5, 0.0184], ["Bi", "1b", 0.5334, 0.5, 0.5184], ["Bi", "1b", 0.5373, 0.5, 0.0153], ["Bi", "2c", 0.2705, 0.2498, 0.26], ["Bi", "2c", 0.2916, 0.252, 0.7618], ["Bi", "2c", 0.7745, 0.2451, 0.2566], ["Bi", "2c", 0.7902, 0.2476, 0.7599], ["O", "1a", 0.7703, 0, 0.0922], ["O", "1a", 0.7851, 0, 0.3375], ["O", "1a", 0.7918, 0, 0.588], ["O", "1a", 0.7922, 0, 0.8369], ["O", "1b", 0.2723, 0.5, 0.1852], ["O", "1b", 0.2927, 0.5, 0.4349], ["O", "1b", 0.2898, 0.5, 0.6863], ["O", "1b", 0.2943, 0.5, 0.9343], ["O", "2c", 0, 0.2768, 0.8866], ["O", "2c", 0.0953, 0.2031, 0.6308], ["O", "2c", 0.1033, 0.2015, 0.117], ["O", "2c", 0.4882, 0.2039, 0.1438], ["O", "2c", 0.4937, 0.1999, 0.6388], ["O", "2c", 0.602, 0.2973, 0.3948], ["O", "2c", 0.5997, 0.2996, 0.8903], ["O", "2c", 0.9969, 0.3002, 0.3742]], "relaxed_in": "r²SCAN", "starting_structure": "a calculated one from the Materials Project"}, "ground_state": {"method": "r²SCAN", "program": "dft", "energy_above_hull_meV_per_atom": 34, "magnetic_order": "none"}, "notes_on_the_results": {"notes": ["By Löwdin's projections, Bi11's p orbital along the axis of Vzz holds 0.71 electrons, and the two across it 0.54 each on average; Bi2's p orbital along the axis of Vzz holds 0.75 electrons, and the two across it 0.53 each on average; Bi8's p orbital along the axis of Vzz holds 0.72 electrons, and the two across it 0.54 each on average. These counts move charge from anions to cations, so they compare only between sites with like neighbours, and to about 0.03 electron. In our tests such counts followed large changes of a gradient, but not always those of about 10%.", "Where the asymmetry is near 1, Vzz's sign and axis say little.", "The remaining notes are on the crystal's structure and ground state.", "The ground state's band edges weren't searched for again with spin–orbit coupling, so its gap with that may be too wide."]}, "run_times": {"this_property": ["r²SCAN single point with electric field gradients (40 atoms, 60 k-points, 800 eV cutoff): 2.5 min on 16 vCPUs (AMD EPYC).", "r²SCAN single point (40 atoms, 60 k-points): 82 s on 16 vCPUs (AMD EPYC).", "Together these used 61 vCPU-minutes."]}}